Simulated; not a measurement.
{"fragment": "SiHN(CH3)2", "formula": "SiC2H7N", "face": "Mo(110)", "about": "Part of a network of reactions for the thermal atomic layer deposition of Mo on itself. The slab was cut from the crystal at rev-vdW-DF2's lattice (a = 3.149 Å), and is 6.7 Å thick, with its lowest 50% of atoms held. In rev-vdW-DF2's tests of this slab with Cl, CO and an adatom, a finer k-mesh than the energies' moved an energy of adsorption by up to 0.03 eV (1.5%), a wider cell (where the site was the same) by 0.02 eV (0.8%), and more held layers by 0.02 eV (0.9%), where the percentages are of those energies' mean size. ", "method": "Plane-wave PAW DFT. rev-vdW-DF2 made the structures and vibrations, from starts that learned potentials proposed, and r²SCAN+rVV10, optB88-vdW and RPBE are single points on those structures. optB88-vdW is close kin to rev-vdW-DF2, so their agreement shows little, and RPBE has no dispersion, so it binds large fragments too weakly. A star marks what is adsorbed. Each fragment is alone in its cell on a clean face, where a film that grows is crowded and rough. Energies are electronic, with no zero-point energy unless they say so. The slab is Mo64, with its lowest 32 atoms held, in a cell of 1.12 nm² by 25 Å, with a dipole correction. Its k-mesh is 2×2 shifted for structures and 3×3 for energies, which are extrapolated from a Gaussian smearing of 0.2 eV. Each energy had a search for lower electronic states. rev-vdW-DF2's also tested for a magnet, and the other methods have spin only where it found one. Free molecules and solids were relaxed in rev-vdW-DF2 too, in cells and meshes of their own, and each method has one cutoff for them and the slab. Atoms count as bonded within 1.22 times the sum of their covalent radii plus 0.1 Å, and hollows of different stacking aren't told apart. Wavenumbers are with the slab held still, so by the reduced mass the stretch of a bond to one of its atoms is too low, by up to about half where that atom is much the lighter.", "search": "The learned potential PET-MAD relaxed 112 starts, which were made by docking it at random sites. It then tried 64 changes to the lowest. Another learned potential relaxed 144 more starts. DFT relaxed 5 of the proposed structures.", "known_errors": ["Against 9 binding energies of H, O and small molecules on Ru, Rh and Ir, derived from measurements, the mean absolute error was 0.33 eV (29% of the mean size) in rev-vdW-DF2, 0.49 (43%) in r²SCAN+rVV10, 0.33 (29%) in optB88-vdW and 0.29 (25%) in RPBE. In rev-vdW-DF2, all of them were too strong. RPBE's error is mostly that of NH₃ and two alkanes, which it binds too weakly or not at all. In rev-vdW-DF2, 7 differences between them of over 0.2 eV (0.61 on average) were 25% off, and 100% had the right sign. So rev-vdW-DF2 missed our pass mark (0.2 eV and 25%, with differences under 50% off and 85% right in sign). Trends between faces are barely tested. No measured case had a halogen, a precursor or a large ligand, or was on Mo or a compound.", "A random 75 early fragments were searched again, about three times as hard and from another seed. In rev-vdW-DF2 that found a state over 0.1 eV lower (3% of a mean formation energy) in 6 of them, by at most 0.8 eV. The larger ones among them had had about 50 to 65 starts on PET-MAD, where later ones have 112."], "first_starts_that_became_something_else_on_PET-MAD": {"SiN(CH3)2* + H*": 41}, "formation_energy_eV": {"reaction": "2 CH4(g) + NH3(g) + SiH4(g) → SiHN(CH3)2* + 4 H2(g)", "rev-vdW-DF2": -0.59, "r²SCAN+rVV10": -0.56, "optB88-vdW": -0.52, "RPBE": 0.52, "range": "1.11 eV, 203% of their mean size (0.07 eV without RPBE)", "signs": "differ, but only by RPBE's"}, "in_rev-vdW-DF2": {"bonded": "Si to 4 Mo; H to 1 Mo", "bonds_to_the_slab_Å": {"Si10–Mo(s)": [2.46, 2.47, 2.9, 2.9], "H11–Mo(s)": [1.84]}, "own_bonds_Å": {"C1–N5": 1.46, "N5–C6": 1.45, "N5–Si10": 1.72, "Si10–H11": 1.7}, "bader_charge_e": -0.3, "bader_charges_e": {"C1": 0.34, "N5": -1.45, "C6": 0.36, "Si10": 0.95}, "work_function_eV": {"clean": 4.84, "with_it": 4.21}, "d_band_centre_of_the_bonded_atoms_when_clean_eV": -0.21, "largest_move_of_a_slab_atom_Å": 0.06, "wavenumbers_cm-1": "29 50 69 91 151 175 199 208 244 278 352 396 684 980 1053 1077 1102 1124 1167 1273 1396 1420 1423 1433 1445 1468 1555 2890 2894 2930 2939 2999 3018", "poses_and_their_eV_above_it_on_the_structures_mesh": [["Si to 4 Mo; H to 1 Mo", 0.0], ["N to 1 Mo; Si to 3 Mo; H to 1 Mo", 0.07], ["N to 1 Mo; Si to 3 Mo; H to 1 Mo", 0.12], ["Si to 4 Mo; H to 1 Mo", 0.16]], "structure_Å": "C1 0.00 0.00 4.26; H2 0.46 0.66 3.51; H3 -0.67 0.61 4.90; H4 0.81 -0.41 4.89; N5 -0.74 -1.07 3.60; C6 -1.38 -2.00 4.52; H7 -0.63 -2.49 5.16; H8 -1.93 -2.77 3.97; H9 -2.10 -1.47 5.17; Si10 -0.80 -1.15 1.89; H11 -1.79 -2.53 1.87; Mo(s) -1.74 -2.48 0.03; Mo(s) -2.63 0.15 0.05; Mo(s) 1.03 -2.44 0.05; Mo(s) 0.12 0.15 0.01"}, "run_times": ["a search for a fragment's poses with the learned potential PET-MAD (75 atoms): 498 s on 16 vCPUs (AMD EPYC).", "relaxations with a learned potential, and not DFT (75 atoms): 26 s on one shared H100.", "rev-vdW-DF2 relaxation of a slab, 6 runs (64 to 75 atoms): 29 to 272 s each on 16 vCPUs (AMD EPYC).", "rev-vdW-DF2 single point on a slab, with a search for lower electronic states, 4 runs (64 to 75 atoms): 20 to 386 s each on 16 vCPUs (AMD EPYC).", "r²SCAN+rVV10 single point on a slab, with a search for lower electronic states, 2 runs (64 to 75 atoms): 166 to 225 s each on 16 vCPUs (AMD EPYC).", "optB88-vdW single point on a slab, with a search for lower electronic states, 2 runs (64 to 75 atoms): 41 to 71 s each on 16 vCPUs (AMD EPYC).", "RPBE single point on a slab, with a search for lower electronic states, 2 runs (64 to 75 atoms): 45 to 65 s each on 16 vCPUs (AMD EPYC).", "rev-vdW-DF2 force constants of an adsorbate by finite differences in the DFT code, 2 runs (75 atoms): 632 to 645 s each on 16 vCPUs (AMD EPYC)."]}